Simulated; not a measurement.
{"formula": "ZnFeTi(PO4)3", "space_group": "R3c", "property": "band gap", "method": {"name": "HSE06, without phonons or spin–orbit coupling", "program": "dft", "known_error": "In our tests on 44 magnetic insulators of 3d metals, HSE06 missed the measured gap, mostly an edge of absorption, by 0.7 eV on average, and was usually too wide."}, "notes": ["Excitations within a partly filled d shell can absorb light far below this gap.", "The remaining notes are on the crystal's structure and ground state.", "r²SCAN+U can choose the wrong magnetic order, or give one to a crystal that really has none."], "structure": {"cell": {"a": 8.553, "c": 20.529}, "sites": [["Zn", "6a", 0, 0, -0.0002], ["Fe", "6a", 0, 0, 0.1417], ["Ti", "6a", 0, 0, 0.3533], ["P", "18b", 0.0386, 0.3708, 0.4131], ["O", "18b", 0.0029, 0.1912, 0.8076], ["O", "18b", 0.0179, 0.1811, 0.4222], ["O", "18b", 0.1437, 0.4635, 0.3527], ["O", "18b", 0.1664, 0.4828, 0.7396]], "relaxed_in": "r²SCAN+U (U = 2.5 eV on Fe and 1.4 eV on Ti)", "starting_structure": "a calculated one from the Materials Project"}, "values": {"band_gap_eV": 4.16, "gap_type": "direct", "valence_top_at": "Γ", "conduction_bottom_at": "Γ", "least_direct_gap_eV": 4.16, "sizes_of_the_largest_moments_within_atomic_spheres_μB": {"Fe": 4.04}}, "ground_state": {"method": "r²SCAN+U", "program": "dft", "energy_above_hull_meV_per_atom": 9, "band_gap_eV": 3.0, "magnetic_order": "antiferromagnetic"}, "run_times": {"this_property": ["HSE06 single point with band energies (36 atoms, 16 k-points, bands at 2 k-points, spin-polarised): 1.7 min on 16 vCPUs (AMD EPYC)."]}}